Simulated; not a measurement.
{"molecule": "CF3CH2", "what": "The cross section and rate for the ionisation of 2,2,2-trifluoroethyl radical by electrons, with its polarisability, in the gas", "formula": "C2H2F3", "smiles": "[CH2]C(F)(F)F", "about": "Each species is calculated as one molecule in vacuum, in its lowest form found. Molecules are chosen to fill series, and some have never been made.", "series": ["The ions of fluoroethyl radicals, in the gas"], "method": {"structure": "The lowest form found of the neutral, a doublet, from starts that the learned potential OrbMol-v2 proposed. It was relaxed in ωB97X-D3(BJ), in PySCF.", "cross_section": "The binary-encounter-Bethe (BEB) model of Kim and Rudd (Phys. Rev. A 50, 3954), a formula with no fitted constant, on the binding and kinetic energies of Hartree–Fock orbitals from PySCF 2.15.1. Those are in def2-TZVP. The level with the largest share (100%) of the orbital that ωB97X-D3(BJ)'s ion lacks is moved to ωB97M-V's vertical ionisation energy, as is any that lies above that, and the others keep Hartree–Fock's energies, which are often too deep. The rates depend strongly on those levels, so they're rougher than the peak. It's the total over all the ions that a collision gives, but leaves out excitation followed by autoionisation. Orbitals of like energies are listed together.", "on_G₀W₀'s_levels": "The same sum, on ωB97X-D3(BJ)'s orbitals in that basis, with their binding energies from PySCF's G₀W₀ (density-fitted, by analytic continuation), and with no level moved. Each estimates a band of the photoelectron spectrum, without spin–orbit coupling, though beyond about 20 eV a real band often breaks up into satellites. Levels that DFT puts deeper than 40 eV only keep DFT's energies, and are marked so. A level's make-up is Löwdin's, in the free atoms' orbitals. Each spin has levels of its own, which only roughly stand for the ion's multiplets.", "dipole_and_polarisability": "ωB97M-V without its VV10 term, in PySCF, with all electrons in x2c-TZVPPall and diffuse functions. The polarisability is the electronic part alone, from the dipole in small static fields."}, "checks_against_measurements": ["On 13 measured peak cross sections of main-group molecules (etchants, CO2 and halides of Si, Ga, Ge and Sn), BEB on Hartree–Fock's levels is off by a mean of 1.54 Å² (20.6%), and it misses the limits that were set beforehand (20% in values, 50% in their differences, and 85% of those with the right sign). Its mean signed error is -9.8%, and its largest is 3.71 Å². Its differences between related molecules are 38% off, and 10 of the 11 that are clearly not zero have the right sign. On those 13, BEB on G₀W₀'s levels is off by 22.7%, and misses the limits too. On 7 more (alcohols, oxides of nitrogen and C2H2), which are too few to judge, the two are off by 12.5% and 20.6%, or 16.1% and 19.5% with a rough value for SiMe4.", "The rates, and the cross sections away from the peak, aren't checked.", "On 240 measured photoelectron bands up to 20 eV, of 50 small closed-shell molecules with no metal (matched in order), G₀W₀ is off by a mean of 0.24 eV (1.6%) and at most 1.0 eV, which passes the limit of 3% that was set beforehand. On 58 measured first bands of closed shells, many with heavy atoms, G₀W₀ is off by a mean of 0.15 eV (1.3%) and at most 0.5 eV, which passes the limit of 3% that was set beforehand. Radicals' aren't checked.", "On 16 measured polarisabilities (of hydrides, halides, three metallocenes and OsO4), ωB97M-V is off by a mean of 0.31 Å³ (3.6%), which passes the limit of 6% that was set beforehand, as do its trends. It had no case like this one, so this counts as unchecked."], "vertical_ionisation_energy_eV": {"ωB97M-V": 10.63, "PBE0-D3(BJ)": 10.82, "r²SCAN-D4": 10.83, "B2GP-PLYP-D3(BJ)": 10.73, "CCSD(T)": 10.75}, "Hartree–Fock_orbitals_[binding_eV,kinetic_eV,electrons]": [[12.0, 38.2, 1, "moved to the ionisation energy"], [15.8, 65.4, 1], [16.1, 65.1, 1], [16.6, 37.1, 1], [16.9, 41.8, 1], [17.6, 94.4, 2], [18.0, 88.3, 4], [19.3, 82.8, 4], [20.7, 55.5, 1], [21.3, 59.4, 1], [22.3, 74.3, 4], [24.4, 63.1, 1], [25.1, 70.4, 1], [28.1, 59.7, 1], [29.5, 50.7, 1], [44.3, 105.2, 4], [46.9, 91.2, 2], [306.8, 435.9, 2], [313.2, 436.5, 2], [716.6, 1013.4, 6]], "BEB_cross_section_Å²": {"12 eV": 0.0709, "15 eV": 0.225, "20 eV": 0.782, "30 eV": 2.69, "50 eV": 4.99, "70 eV": 5.97, "100 eV": 6.42, "200 eV": 5.86, "500 eV": 3.85, "1000 eV": 2.45}, "its_peak": {"eV": 111, "Å²": 6.44}, "BEB_rate_coefficient_for_Maxwellian_electrons_m³_per_s": {"kT = 2 eV": {"value": 4e-17, "with_the_methods'_highest_and_lowest_ionisation_energies": [3.5e-17, 4e-17]}, "kT = 3 eV": {"value": 3.9e-16, "with_the_methods'_highest_and_lowest_ionisation_energies": [3.7e-16, 3.9e-16]}, "kT = 5 eV": {"value": 3.5e-15, "with_the_methods'_highest_and_lowest_ionisation_energies": [3.4e-15, 3.5e-15]}, "kT = 10 eV": {"value": 2.6e-14, "with_the_methods'_highest_and_lowest_ionisation_energies": [2.6e-14, 2.6e-14]}}, "on_G₀W₀'s_levels": {"G₀W₀_levels_[binding_eV,kinetic_eV,electrons,make-up]": [[10.8, 40.7, 1, "89% C 2p"], [14.4, 73.1, 1, "61% F 2p, 29% C 2p"], [14.8, 73.3, 1, "61% F 2p, 28% C 2p"], [15.3, 96.3, 2, "100% F 2p"], [15.5, 77.7, 2, "74% F 2p"], [15.8, 91.1, 2, "97% F 2p"], [16.5, 65.4, 2, "60% F 2p, 24% C 2p"], [16.9, 84.9, 2, "98% F 2p"], [17.1, 66.6, 2, "70% F 2p"], [19.1, 51.8, 2, "38% F 2p, 34% C 2p"], [20.3, 75.4, 4, "72% F 2p"], [22.5, 70.8, 2, "50% F 2p"], [25.3, 56.7, 1, "43% C 2s"], [26.0, 52.2, 1, "48% C 2s"], [38.2, 105.6, 4, "82% F 2s"], [40.9, 89.4, 2, "68% F 2s, 20% C 2s"], [280.9, 435.4, 2, "99% C 1s", "DFT's"], [286.6, 435.9, 2, "99% C 1s", "DFT's"], [674.7, 1012.8, 6, "100% F 1s", "DFT's"]], "BEB_cross_section_Å²": {"12 eV": 0.058, "15 eV": 0.215, "20 eV": 1.14, "30 eV": 3.43, "50 eV": 5.97, "70 eV": 7.01, "100 eV": 7.44, "200 eV": 6.7, "500 eV": 4.36, "1000 eV": 2.76}, "its_peak": {"eV": 106, "Å²": 7.45}, "BEB_rate_coefficient_for_Maxwellian_electrons_m³_per_s": {"kT = 2 eV": 4.3e-17, "kT = 3 eV": 4.9e-16, "kT = 5 eV": 4.5e-15, "kT = 10 eV": 3.3e-14}, "agreement": "Its first level, at 10.79 eV, is 1% above ωB97M-V's vertical ionisation energy. Its peak is 16% above that on Hartree–Fock's levels, and its rate at kT = 3 eV is 23% above theirs."}, "in_ωB97M-V": {"dipole_moment_D": 2.26, "mean_polarisability_Å³": 4.35}, "atoms_in_ωB97X-D3(BJ)_Å": "C 0.000 0.000 0.000; C -1.476 0.108 0.061; F -2.078 -0.872 -0.638; F -1.912 1.286 -0.425; F -1.938 0.019 1.331; H 0.449 -0.978 -0.093; H 0.594 0.885 0.173", "run_times": ["ωB97X-D3(BJ) relaxations of a neutral species, with its vibrations, and its single points in four functionals and with spin–orbit coupling, and its ions at that structure, its Hartree–Fock orbitals and its dipole in small fields, in PySCF (7 atoms): 327 s on 4 vCPUs (AMD EPYC).", "ωB97X-D3(BJ) single points of a neutral and its cation, with the neutral's Hartree–Fock orbitals and G0W0 levels, in PySCF (7 atoms): 26 s on 4 vCPUs (AMD EPYC)."]}